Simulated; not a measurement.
{"formula": "Ag2CuCdBr6", "space_group": "P1", "property": "effective masses", "method": {"name": "r²SCAN+rVV10 without spin–orbit coupling or phonons, as the bare bands' conductivity masses, averaged over each edge's carriers at 300 K", "program": "The DFT code and BoltzTraP2 26.3.1"}, "notes": ["A carrier's mass is the harmonic mean over directions.", "The distance to the next band is the least at one k-point, among the states within 0.1 eV of the edge.", "The moments are held in their order, which a real crystal may have lost at 300 K. Another order, even of nearly the same energy, can halve or double a heavy mass.", "The remaining notes are on the crystal's structure and ground state.", "r²SCAN binds monovalent Cu in halides too weakly against divalent Cu and the metal, by 0.3 to 0.5 eV for each Cu atom in our tests against measurement. So it makes the real CuCl, CuBr and CuI unstable, and halides with less Cu too stable.", "Without a U, the gap in r²SCAN+rVV10 of a compound with moments on an open d shell can be several times too narrow.", "r²SCAN+rVV10 can choose the wrong magnetic order, or give one to a crystal that really has none."], "caution": "Some of these results are doubtful; see the notes after them.", "values": {"electron_mass_mₑ": 5.9, "electron_masses_by_direction_mₑ": {"at 4° from [11−1]": 2.3, "at 13° from [1−11]": 16, "at 25° from [1−1−1]": 45}, "electron_density_of_states_mass_mₑ": 7.0, "effective_density_of_conduction_states_at_300_K_per_cm3": 4.7e+20, "distance_to_the_next_conduction_band_of_its_spin_eV": 1.7, "hole_mass_mₑ": 4.3, "hole_masses_by_direction_mₑ": {"at 13° from [10−1]": 2.7, "at 12° from [111]": 4.0, "at 14° from the normal to the ac plane": 12}, "hole_density_of_states_mass_mₑ": 6.9, "effective_density_of_valence_states_at_300_K_per_cm3": 4.5e+20, "distance_to_the_next_valence_band_of_its_spin_eV": 0.02}, "structure": {"cell": {"a": 6.818, "b": 6.844, "c": 7.183, "alpha": 62.46, "beta": 89.92, "gamma": 63.72}, "sites": [["Ag", "1a", 0, 0, 0], ["Ag", "1a", 0.4813, 0.0255, 0.5002], ["Cu", "1a", 0.191, 0.5962, 0.5993], ["Cd", "1a", 0.6868, 0.6024, 0.1007], ["Br", "1a", 0.0865, 0.4833, 0.348], ["Br", "1a", 0.2856, 0.746, 0.8204], ["Br", "1a", 0.4131, 0.7541, 0.3523], ["Br", "1a", 0.5828, 0.0891, 0.8421], ["Br", "1a", 0.7973, 0.118, 0.3197], ["Br", "1a", 0.949, 0.4713, 0.8221]], "relaxed_in": "r²SCAN+rVV10", "starting_structure": "a calculated one from the Alexandria database"}, "ground_state": {"method": "r²SCAN+rVV10", "program": "dft", "energy_above_hull_meV_per_atom": 59, "magnetic_order": "antiferromagnetic"}, "notes_on_the_results": {"notes": ["The gap of these bands, 0.29 eV, is well under HSE06's, 1.18, but HSE06 can overstate the gaps of such compounds, so either may be the nearer.", "The magnetic cell is twice as large as the crystal's primitive cell. That folds the bands, so the next band can be the same one, brought from another wavevector."], "on_the_method": {"known_error": "We have no test on magnets or on bands as narrow as its electrons' and holes', whose masses depend strongly on the functional, and whose real carriers often hop as small polarons."}}, "run_times": {"this_property": ["r²SCAN+rVV10 single point with band energies, 6 runs (20 atoms, 192 k-points, spin-polarised): from 40 s (bands at 2 k-points) to 3.7 min (bands at 320 k-points) on 16 vCPUs (AMD EPYC), summing to 12 min.", "BoltzTraP2, band interpolation and Boltzmann transport (20 atoms, 14 bands, 571 irreducible k-points): 7 s on 4 vCPUs (AMD EPYC).", "Together these used 3.3 vCPU-hours."]}}